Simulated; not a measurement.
{"formula": "CaPtSi", "space_group": "P2_13", "property": "Bader charges", "method": {"name": "r²SCAN, with Bader's analysis of the density", "program": "our DFT code", "known_error": "In our tests on over 100 crystals, our DFT code's and VASP's mean charges of an element differed by 0.01 e in the median, and by about 0.3 e at most, in perchlorates, where our DFT code's match a calculation with all the electrons."}, "notes": ["A Bader charge is not an oxidation state: in a salt it's usually smaller, and in an alloy it also counts how the atoms share the space.", "Our own script averages the atoms' charges, and gives any maximum of the density on a bond between two like atoms of a non-metal or metalloid to those atoms.", "Electrons between the atoms, as in an electride, count as an atom's unless the density has a maximum there.", "The values leave out spin–orbit coupling."], "caution": "The crystal's structure or ground state is in some doubt; see the notes after the results.", "structure": {"cell": {"a": 6.344}, "sites": [["Ca", "4a", 0.1239, 0.1239, 0.1239], ["Pt", "4a", 0.8295, 0.8295, 0.8295], ["Si", "4a", 0.4172, 0.4172, 0.4172]], "relaxed_in": "r²SCAN", "starting_structure": "a calculated one from the Materials Project"}, "values": {"mean_charges_e": {"Ca": 1.44, "Pt": -2.38, "Si": 0.93}, "mean_basin_volumes_Å3": {"Ca": 14.5, "Pt": 33.5, "Si": 15.9}}, "ground_state": {"method": "r²SCAN", "program": "our DFT code", "energy_above_hull_meV_per_atom": 0, "magnetic_order": "none"}, "notes_on_the_results": {"notes": ["The remaining notes are on the crystal's structure and ground state.", "Only estimates put some other structures of this formula higher, so one may still be lower. They rest partly on a stored DFT result in our DFT code's r²SCAN+rVV10, shifted by a fit to the scale of our DFT code's r²SCAN, and partly on a structure that a learned potential relaxed, and DFT didn't."]}, "run_times": {"this_property": ["Our DFT code, r²SCAN single point with Bader charges (12 atoms, 432 k-points): 20 s on 4 vCPUs (AMD EPYC)."]}}